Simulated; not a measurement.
{"formula": "CuBr", "space_group": "F-43m", "property": "the volume at which its energy is least, and the bulk modulus", "method": {"name": "AFQMC on the volume, starting from the crystal as relaxed in r²SCAN", "program": "Our DFT code; VASP 6.6.1", "by_quantity": ["bulk modulus: AFQMC, under hydrostatic pressure; in a supercell of 8 atoms, carried to the infinite crystal by the RPA", "volume: AFQMC; in a supercell of 8 atoms, carried to the infinite crystal by the RPA"], "in_general": "Auxiliary-field quantum Monte Carlo (AFQMC), without a constraint, in a supercell of up to 168 electrons, carried to the infinite crystal by Hartree–Fock and the random-phase approximation (RPA). It takes three volumes, without vibrations. For twelve simple crystals its volumes lay 0.9% above the measurements in Goldzak et al. (2022) on average, and r²SCAN's 1.2%. Its bulk moduli missed by 2% (at most 8%), and r²SCAN's by 3%. Our DFT code does the random walk, with harder atomic datasets than a ground state's, at their own cutoff. VASP gives Hartree–Fock and the RPA. Our own scripts choose the supercells, extrapolate in the basis and the k-mesh, and add the parts.", "caveats": ["Our DFT code calculated the energy by auxiliary-field quantum Monte Carlo (AFQMC) at 20.46, 22.61 and 24.99 Å³ per atom, in a supercell of 8 atoms at one k-point, with a basis made from PBEsol's orbitals. VASP carried it to the infinite crystal by the random-phase approximation (RPA) on Hartree–Fock orbitals.", "The errors are judged from the walk's noise, and from our tests on other crystals against measurements and in larger supercells."]}, "notes": ["Our DFT code calculated the energy by auxiliary-field quantum Monte Carlo (AFQMC) at 20.46, 22.61 and 24.99 Å³ per atom, in a supercell of 8 atoms at one k-point, with a basis made from PBEsol's orbitals. VASP carried it to the infinite crystal by the random-phase approximation (RPA) on Hartree–Fock orbitals.", "The errors are judged from the walk's noise, and from our tests on other crystals against measurements and in larger supercells. The curve's shape is r²SCAN's: the volume takes only its slope from AFQMC, and the bulk modulus its curvature too."], "values": {"volume_by_AFQMC_in_Å³_per_atom": 22.91, "correction_by_AFQMC_to_the_volume_in_%": 1.3, "bulk_modulus_by_AFQMC_in_GPa": 47}, "structure": {"cell": {"a": 5.656}, "sites": [["Cu", "4a", 0, 0, 0], ["Br", "4c", 0.25, 0.25, 0.25]], "relaxed_in": "r²SCAN", "starting_structure": "a measured one from the Crystallography Open Database"}, "notes_on_the_results": {"notes": ["Volume by AFQMC: 22.91 ± 0.48 Å³ per atom, with the atoms at rest, which is 1.3% larger than r²SCAN's 22.61. That makes a = 5.681 ± 0.040 Å. The difference is no more than the error, so it doesn't settle which volume is the larger.", "Bulk modulus by AFQMC: 47 ± 7 GPa, at that volume. On the same path r²SCAN gives 49 GPa, at its own volume.", "From the smallest volume to the largest, AFQMC's energy changes by −25 meV per atom, and r²SCAN's by −7. Of AFQMC's, Hartree–Fock gives −314, the RPA's correlation 227 and the walk 62.", "Found in the same way, and set against r²SCAN's, the volume with Hartree–Fock alone is far over 5% larger, and with the RPA on Hartree–Fock orbitals it is over 5% larger."], "on_the_method": {"uncertainty_of_the_calculation": {"bulk modulus": "7.0 GPa", "volume": "0.48 Å³ per atom"}}}, "run_times": {"this_calculation": ["Our DFT code, PBEsol ground state (2 atoms, 80 k-points): 4 s on 4 vCPUs (Intel Xeon).", "Our DFT code, r²SCAN relaxation in a fixed cell, 3 runs (2 atoms, 1,024 k-points, 1 step): 3 to 4 s each on 4 vCPUs (Intel Xeon), summing to 11 s.", "Our DFT code, free-projection AFQMC energy with its PBEsol orbitals, 3 runs (8 atoms, 1 k-point, 72 correlated electrons, 234 orbitals): from 9.4 min (statistical error of 2.0 meV per atom) to 28 min (statistical error of 2.5 meV per atom) on 32 vCPUs (Intel Xeon), summing to 59 min."]}}